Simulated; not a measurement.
{"formula": "Ba2HfO4", "space_group": "I4/mmm", "property": "orbital make-up of the electronic states", "method": {"name": "r²SCAN, with Löwdin's projections of the states", "program": "our DFT code", "known_error": "In our tests on 61 crystals, our DFT code and VASP agreed within 0.05 eV on a centre and 1 point on a share nine times in ten, but another choice of orbitals often changes a share by 10 to 60% of itself, and typically moves a centre by 0.1 eV, or by 0.3 for an early metal's d and 0.7 for a metal's p."}, "notes": ["Our DFT code projects the states on free atoms' orbitals, made orthogonal by Löwdin's method, and our own script averages over energy, so counts and shares are approximate.", "A shell's centre is the mean energy of the middle 80% of its filled states, over all its element's atoms, and its marks are the means around their 10% and 90% points. Its count includes its share of the bonds, so a formally empty shell has one too.", "What a shell has below the lowest energy that is counted, as in the 2s bands of N, O and F, is left out, so its count can be short.", "Energies are from the valence-band top, and states are counted down to −12 eV, or −17 for Ba 5p. A shell may have gaps between its marks, so its centre is a mean and needn't be a level. Weight in a distant band can pull a mark far out, and the centre too.", "The shares of the highest filled and the lowest empty state are means over any states that are degenerate with them. Those within 0.3 eV can differ, since a flatter band nearby can outweigh that state.", "The rest of the states lies in shells that aren't named, such as most elements' outer s, or in no orbital, as between the atoms. Most metals' empty p shells aren't projected on, so their neighbours' counts and shares take in part of that weight.", "The empty d shell of Ba is projected on for the shares, and not for the counts.", "The d shell of Ba is wide enough to take in part of the neighbours' states, so its weight in the filled states can be too high.", "These states are calculated without spin–orbit coupling, which would split Ba 5p and Hf 5d.", "The remaining notes are on the crystal's structure and ground state.", "The gap in r²SCAN is typically 20 to 30% too narrow, by our tests."], "structure": {"cell": {"a": 4.167, "c": 13.482}, "sites": [["Ba", "4e", 0, 0, 0.3523], ["Hf", "2a", 0, 0, 0], ["O", "4c", 0, 0.5, 0], ["O", "4e", 0, 0, 0.1561]], "relaxed_in": "r²SCAN", "starting_structure": "a calculated one from the Materials Project"}, "values": {"filled_shells": {"Ba 5p": {"electrons_per_atom": 5.9, "centre_eV": -10.75, "lower_mark_eV": -11.1, "upper_mark_eV": -9.9}, "Hf 5d": {"electrons_per_atom": 1.8, "centre_eV": -2.69, "lower_mark_eV": -5.5, "upper_mark_eV": -1.5}, "O 2p": {"electrons_per_atom": 5.2, "centre_eV": -1.51, "lower_mark_eV": -3.3, "upper_mark_eV": -0.4}}, "shares_within_0.3_eV_of_the_valence_band_top_percent": {"O 2p": 92, "Ba 5d": 3, "the rest": 4}, "shares_within_0.3_eV_of_the_conduction_band_bottom_percent": {"Ba 5d": 82, "Hf 5d": 11, "O 2p": 2, "the rest": 5}, "shares_of_the_highest_filled_state_percent": {"O 2p": 93, "Ba 5d": 2, "the rest": 5}, "shares_of_the_lowest_empty_state_percent": {"Ba 5d": 95, "the rest": 5}}, "ground_state": {"method": "r²SCAN", "program": "our DFT code", "energy_above_hull_meV_per_atom": 0, "magnetic_order": "none"}, "notes_on_the_results": {"notes": ["The highest energy at which Ba 5p holds most of the states is −10.36 eV, and the next band begins 0.50 eV above that."]}, "run_times": {"this_property": ["Our DFT code, r²SCAN single point with density of states, 2 runs (7 atoms, 7×7×7 k-mesh, 14×14×14 k-mesh for the density of states): 12 to 14 s each on 16 vCPUs (AMD EPYC).", "Of these, the runs added for the analysis of the shells used 3.7 vCPU-minutes.", "Of these, the runs added for the analysis of the band edges used 3.2 vCPU-minutes."]}}